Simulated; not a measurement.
{"formula": "La3Y2Se6", "space_group": "R-3m", "property": "orbital make-up of the electronic states", "method": {"name": "r²SCAN+rVV10, with Löwdin's projections of the states", "program": "our DFT code", "known_error": "In our tests on 61 crystals, our DFT code and VASP agreed within 0.05 eV on a centre and 1 point on a share nine times in ten, but another choice of orbitals often changes a share by 10 to 60% of itself, and typically moves a centre by 0.1 eV, or by 0.3 for an early metal's d and 0.7 for a metal's p."}, "notes": ["Our DFT code projects the states on free atoms' orbitals, made orthogonal by Löwdin's method, and our own script averages over energy, so counts and shares are approximate.", "A shell's centre is the mean energy of the middle 80% of its filled states, over all its element's atoms, and its marks are the means around their 10% and 90% points. Its count includes its share of the bonds, so a formally empty shell has one too.", "Energies are from the Fermi level, and states are counted down to −12 eV, or −17 for La 5d, Y 4d and Se 4p. A shell may have gaps between its marks, so its centre is a mean and needn't be a level. Weight in a distant band can pull a mark far out, and the centre too.", "Densities of states are of both spins, and are converged to about 5%, except beside narrow peaks and in dips. Those at the Fermi level are averaged over about 0.1 eV, so beside a steep edge they take in its tail.", "The rest of the states lies in shells that aren't named, such as most elements' outer s, or in no orbital, as between the atoms. Most metals' empty p shells aren't projected on, so their neighbours' counts and shares take in part of that weight.", "The d shells of La and Y are wide enough to take in part of the neighbours' states, so their weight in the filled states and at the Fermi level can be too high.", "The f shell of La is empty in the free atom, so its count is mixed in from other states, and its weight in the filled states and at the Fermi level depends much on the projection.", "These states are calculated without spin–orbit coupling, which would split Se 4p."], "structure": {"cell": {"a": 4.2, "c": 61.075}, "sites": [["La", "3a", 0, 0, 0], ["La", "6c", 0, 0, 0.2749], ["Y", "6c", 0, 0, 0.4526], ["Se", "6c", 0, 0, 0.0895], ["Se", "6c", 0, 0, 0.1925], ["Se", "6c", 0, 0, 0.363]], "relaxed_in": "r²SCAN+rVV10", "starting_structure": "a calculated one from the Alexandria database"}, "values": {"filled_shells": {"La 5d": {"electrons_per_atom": 2.1, "centre_eV": null, "lower_mark_eV": null, "upper_mark_eV": -0.2}, "La 4f": {"electrons_per_atom": 0.2, "centre_eV": -2.4, "lower_mark_eV": -4.7, "upper_mark_eV": -0.1}, "Y 4d": {"electrons_per_atom": 1.8, "centre_eV": null, "lower_mark_eV": null, "upper_mark_eV": -2.3}, "Se 4p": {"electrons_per_atom": 4.5, "centre_eV": -3.93, "lower_mark_eV": -5.2, "upper_mark_eV": -2.4}}, "states_at_the_fermi_level_per_eV_per_atom": 0.39, "mean_states_per_eV_per_atom_in_ranges_from_the_fermi_level": {"−1.5 to 0 eV": 0.18, "−0.3 to 0 eV": 0.35, "0 to 0.3 eV": 0.32, "0 to 1.5 eV": 0.93}, "shares_at_the_fermi_level_percent": {"La 5d": 67, "La 4f": 15, "Se 4p": 9, "Y 4d": 4, "the rest": 5}, "states_at_the_fermi_level_per_eV_per_atom_of_its_element": {"La 5d": 0.96, "La 4f": 0.21, "Y 4d": 0.096, "Se 4p": 0.066}}, "ground_state": {"method": "r²SCAN+rVV10", "program": "our DFT code", "energy_above_hull_meV_per_atom": 74, "magnetic_order": "none"}, "notes_on_the_results": {"notes": ["Part of La 5d lies far down, among the s bands, which pull its lower mark down to −9.4 eV, and can pull its centre too, which comes out at −3.32 eV, so neither is given as a value.", "Part of Y 4d lies far down, among the s bands, which pull its lower mark down to −11.4 eV, and can pull its centre too, which comes out at −4.10 eV, so neither is given as a value.", "Within 1.5 eV of the Fermi level the density of states, per eV and atom and averaged over about 0.1 eV, is highest (3.00) at the upper end of that range. Unaveraged, it is under 0.002, as in a gap or a very light band, from about −2.00 to −1.50 eV."]}, "run_times": {"this_property": ["Our DFT code, r²SCAN+rVV10 single point with density of states (11 atoms, 10×10×10 k-mesh, 18×18×18 k-mesh for the density of states): 2.6 min on 16 vCPUs (Intel Xeon)."]}}